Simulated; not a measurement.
{"formula": "In5Se", "space_group": "P4/mmm", "property": "optical response and colour of a metal", "method": {"name": "r²SCAN", "program": "dft", "known_error": "In our tests on 21 metals, its reflectance near 633 nm missed the measured one by 4 percentage points in the median, but by 19 to 28 in copper, TiN and AuAl₂, and in an earlier test by 38 in VN."}, "notes": ["The spectrum is that of independent particles, without local fields or spin–orbit coupling. The free electrons' damping isn't calculated, but taken as 0.1 eV. The transitions between bands are smeared by 0.1 eV, and their lifetimes, which would smooth peaks and dips, are left out.", "A reflectance is a flat surface's at normal incidence, and the colour is that of its mirror reflection in daylight. They and ε are means over polarisations. The film is free-standing and has that mean ε, and the sunlight is AM1.5G. The sphere is far smaller than the wavelength, and a value for a range is a mean over photon energy.", "The lowest plasmon is taken as the first energy at which ε₁ rises through zero with an ε₂ under 2, or under 5 if that zero is sharp. The strongest peak of energy loss can lie far higher. Over 8 eV ε₁ often grazes zero, so the plasmon can be many eV wide, and another zero could have counted. Its energy hasn't been tested against measurement."], "structure": {"cell": {"a": 3.553, "c": 12.467}, "sites": [["In", "1a", 0, 0, 0], ["In", "2g", 0, 0, 0.3594], ["In", "2h", 0.5, 0.5, 0.1706], ["Se", "1d", 0.5, 0.5, 0.5]], "relaxed_in": "r²SCAN", "starting_structure": "a calculated one from the Alexandria database"}, "values": {"unscreened_plasma_energy_of_free_electrons_eV": 5.24, "least_unscreened_plasma_energy_over_polarisations_eV": 4.01, "polarisation_of_plasmon_and_onset": "across c", "lowest_plasmon_eV": 11.84, "interband_onset_eV": null, "reflectance_percent": {"450 nm": 78, "550 nm": 78, "633 nm": 80, "650 nm": 81}, "permittivity_at_633_nm": {"ε1": -30, "ε2": 26}, "interband_ε2": {"0.5 eV": 68, "0.75 eV": 85, "1 eV": 81, "1.25 eV": 75, "1.5 eV": 64, "2 eV": 24, "3 eV": 9.4, "5 eV": 3.1}, "plasmonic_quality_−ε1/ε2_at_633_nm": 1.1, "colour_CIELAB": {"L*": 91, "a*": 1, "b*": 1, "C*": 1}, "sunlight_absorbed_by_an_opaque_piece_percent": 22, "daylight_through_a_10_nm_film_percent": 14, "width_of_hyperbolic_range_eV": 0.0, "absorption_of_a_small_sphere_in_water_um2_per_um3": {"400 to 700 nm": 8.4, "700 to 1350 nm": 1.8}, "mean_interband_ε2_from_800_to_2500_nm": 76}, "ground_state": {"method": "r²SCAN", "program": "dft", "energy_above_hull_meV_per_atom": 129, "magnetic_order": "none"}, "notes_on_the_results": {"notes": ["The free electrons' plasma energy is 5.24 eV (5.8 across c and 4.0 along c). The plasmon is given for light polarised across c, where the crystal conducts best. With the transitions between bands, the lowest plasmon lies at 11.84 eV, where that polarisation's ε₁ rises through zero and ε₂, with the free electrons' part, is 0.29.", "Up to 8 eV, the mean ε₂ of the transitions between bands has a local peak of 91 at 0.8 eV. For light polarised across c, the ε₂ of the transitions between bands is already over 1 at 0.3 eV, the lowest energy that is looked at, so no onset is given. A clear window, in which it stays under 1 just above the plasmon, is looked for only where the plasmon lies under 5 eV.", "At 633 nm, depending on the polarisation, it reflects 81% across c and 79% along c, a contrast of 2 points.", "The absorption of a small sphere of it in water has no strong, clear peak between 0.5 and 5 eV, but rises to 116 μm² per μm³ by 5 eV. The sphere's plasmon needs ε₁ near −3.5 and a small ε₂.", "From 0.43 eV to 1.30 eV, ε₁ is negative for one polarisation and positive for another. But to count as hyperbolic it has to be larger in size than ε₂ in both, and no such range is 0.05 eV wide. Within that stretch it comes nearest at 0.57 eV, where ε is −44 + 92i across c and 28 + 58i along c."]}, "run_times": {"this_property": ["r²SCAN single point with independent-particle optics (6 atoms, 392 k-points, 89 bands, k·p interpolation between the k-points): 85 s on 4 vCPUs (AMD EPYC)."]}}